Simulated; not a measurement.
{"formula": "Co5Si", "space_group": "Pmmn", "property": "surface energy and work function", "of": {"face": "(0 1 0)", "terminations": ["CoSi, with 2 Co at 1.24 Å beneath it as cut", "2 Co, with 2 Co at 1.22 Å beneath it as cut"]}, "method": {"name": "r²SCAN on a slab", "program": "dft", "known_error": "In our r²SCAN tests on four faces of Fe and Ni, work functions were 0.25 to 1.0 eV too low, and Fe's mean surface energy matched measurement; other magnets' are untested."}, "notes": ["The slab was started in the crystal's magnetic order, and no other was tried at the face.", "The surface stress is rough: in our test on one face of a metal, it went from 0.8 to 1.9 N/m with the mesh and the thickness.", "The moments are sizes, for each element's outermost atoms, however deep those lie. Each is within a sphere whose radius is about 0.4 of its atom's shortest bond, so a change in that bond at the face changes the value by that alone.", "The cut breaks 39.9 Co–Co (2.46 to 2.51 Å) and 28.5 Co–Si (2.46 to 2.51 Å) bonds per nm², for the two new faces together.", "The slab's two sides differ, so its energy and stress are their means, and any pair of numbers is in the order of the terminations.", "The slab is bare and stoichiometric. A learned potential (PET-OMat) chose its cut and starting positions, from which r²SCAN relaxed it, with its middle held. A reconstruction may have been missed, and no other thickness was tried.", "The remaining notes are on the crystal's structure and ground state.", "r²SCAN puts the magnetic metals Cr, Fe and Co too low in energy beside many of their compounds, so one that has been made can seem unstable, most of all where that element is among its competing phases.", "r²SCAN can give a metal moments that are too large, or that the real one lacks, and can choose the wrong order."], "structure": {"origin_choice": 2, "cell": {"a": 3.558, "b": 7.406, "c": 4.933}, "sites": [["Co", "2a", 0.25, 0.25, 0.135], ["Co", "4e", 0.25, 0.5825, 0.1193], ["Co", "4e", 0.25, 0.5823, 0.6229], ["Si", "2a", 0.25, 0.25, 0.6328]], "relaxed_in": "r²SCAN", "starting_structure": "a calculated one from the Alexandria database", "slab": {"atoms": 24, "thickness_A": 14.8, "surface_cell": {"a": 3.56, "b": 4.93, "gamma": 90.0}}}, "values": {"mean_surface_energy_J_per_m2": 2.22, "work_function_eV": [4.48, 4.59], "mean_tensile_surface_stress_averaged_over_directions_N_per_m": 1.9, "outer_atoms_move_out_from_slab_middle_A": [{"Co": -0.11, "Si": -0.21}, {"Co": {"least": -0.26, "greatest": -0.07}}], "moment_within_spheres_of_topmost_atoms_μB": [{"Co": 1.88}, {"Co": {"least": 1.78, "greatest": 2.14}}], "their_moment_within_spheres_in_the_crystal_μB": [{"Co": 1.7}, {"Co": 1.75}]}, "ground_state": {"method": "r²SCAN", "program": "dft", "energy_above_hull_meV_per_atom": 72, "magnetic_order": "ferromagnetic"}, "notes_on_the_results": {"notes": ["Another cut of this face gives 2.25 J/m²."]}, "run_times": {"this_property": ["The learned potential PET-OMat, first guess at the structure, which DFT may not use (12 atoms): 7 s on 4 vCPUs (Intel Xeon).", "The learned potential PET-OMat, screening and relaxations of candidate slabs, 3 runs (at most 96 atoms): from 26 s (1 face) to 4.0 min (15 faces) on 16 vCPUs (AMD EPYC), summing to 5.3 min.", "r²SCAN relaxation in a fixed cell, 3 runs (spin-polarised, cell with vacuum): from 3.7 min (72 atoms, 24 k-points, 6 steps) to 5.7 min (24 atoms, 88 k-points, 7 steps) on 16 vCPUs, summing to 13 min.", "r²SCAN relaxation in a fixed cell (72 atoms, 25 k-points, spin-polarised, cell with vacuum, 6 steps): 14 s on one H100 GPU.", "r²SCAN single point, 6 runs (spin-polarised): from 50 s (12 atoms, 1,584 k-points) to 5.1 min (72 atoms, 56 k-points, cell with vacuum) on 16 vCPUs, summing to 18 min.", "r²SCAN single point, 2 runs (12 atoms, spin-polarised): 4.0 min (1,760 k-points) and 5.2 min (1,792 k-points) on 4 vCPUs (Intel Xeon 6975P-C).", "Together these used 10 vCPU-hours and 14 s of an H100.", "These runs were for 4 cuts of its faces together."]}}